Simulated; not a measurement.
{"title": "Si₂H₆(g) → SiH₃* + SiH₃*, at the two atoms of one dimer (bare Ge and bare Ge) on otherwise H-covered Ge(001)-2×1", "sort": "dissociative adsorption", "process": "epitaxy on Ge from the vapour, or its doping, pretreatment or contamination", "equation": "Si₂H₆(g) → SiH₃* + SiH₃*", "surface": "H-covered Ge(001)-2×1: rows of dimers, eight to a cell. Each dangling bond bears H, except at the reacting site. The site is the two atoms of one dimer (Ge and Ge), which are bare. What it costs to uncover a site isn't counted. In the equation, * marks a group on the surface.", "molecules": ["disilane"], "series": [{"series": "dissociative adsorption, as the crystal changes (reaction: Si₂H₆(g) → SiH₃* + SiH₃*; face: (001)-2×1; cover of the other sites: H; site: the two atoms of one dimer)", "what_changes": "the crystal", "here": "Ge, at the two atoms of one dimer (bare Ge and bare Ge)"}, {"series": "dissociative adsorption, as the reaction changes (crystal: Ge; face: (001)-2×1; cover of the other sites: H; at the two atoms of one dimer (bare Ge and bare Ge))", "what_changes": "the reaction", "here": "Si₂H₆(g) → SiH₃* + SiH₃*"}, {"series": "dissociative adsorption, as the crystal changes (reaction: Si₂H₆(g) → SiH₃* + SiH₃*; face: (001)-2×1; cover of the other sites: H; strain: that of growth on Ge; at the two atoms of one dimer (bare Ge and bare Ge))", "what_changes": "the crystal", "here": "Ge"}, {"series": "dissociative adsorption, as the face changes (reaction: Si₂H₆(g) → SiH₃* + SiH₃*; crystal: Ge; cover of the other sites: H)", "what_changes": "the face", "here": "(001)-2×1, at the two atoms of one dimer (bare Ge and bare Ge)"}, {"series": "dissociative adsorption, as the cover of the other sites changes (reaction: Si₂H₆(g) → SiH₃* + SiH₃*; crystal: Ge; face: (001)-2×1; at the two atoms of one dimer (bare Ge and bare Ge))", "what_changes": "the cover of the other sites", "here": "H"}, {"series": "dissociative adsorption, as the site's atoms change (reaction: Si₂H₆(g) → SiH₃* + SiH₃*; crystal: Ge; face: (001)-2×1; cover of the other sites: H; site: the two atoms of one dimer)", "what_changes": "the site's atoms", "here": "at the two atoms of one dimer (bare Ge and bare Ge)"}], "method": {"slab": "The slab has 7 atomic layers, and was built at the bulk's r²SCAN+rVV10 lattice constants. Its lowest two layers are held, as is the underside's ending of H. The top's reconstruction and cover were chosen, and weren't tested against others. For this record DFT relaxed all but the 64 held atoms of the slab's 158 (Ge₁₁₂H₄₆), in a periodic cell of 16.00 by 16.00 Å at 90° (2.56 nm²) that is 27.5 Å high.", "dft": "Plane-wave PAW DFT in our DFT code, with a cutoff of 510 eV (around which the plane waves fade out), the single k-point (0.25, 0.25), Gaussian smearing of 0.02 eV and a dipole correction. Each gas is one molecule in a box, at the same cutoff. Structures were converged on r²SCAN+rVV10's own forces, to 0.03 eV/Å unless a doubt says otherwise, by our optimiser, in which a learned potential only chooses the next point. Each energy is then a single point with a search for lower electronic states, magnetic ones included. The values in HSE06-D3(BJ), rev-vdW-DF2 and RPBE are such single points on r²SCAN+rVV10's structures, and not those methods' own minima or saddles. RPBE has no dispersion term, so can put a state that dispersion binds, as it does a large adsorbed molecule, far too high.", "search": "Paths were searched with the potential PET-MAD (PET-MAD-S 1.6, learned from r²SCAN without spin), with D3(BJ) added. From 2 choices of reacting atoms it relaxed 112 poses with the bonds half made, tried to climb from 20 of them to saddles, and drove the bonds from 10 other starts, and found 9 paths, repeats included. 4 of the lowest paths were then tried in DFT. The record gives one that runs downhill from the gas if there is one, and otherwise the lowest, preferring those without side reactions. Each saddle has a negative curvature in DFT, and was followed down on both sides. A lower path, or another reaction altogether, may exist. Any barrier between the gas and the path's start wasn't searched for in DFT.", "clusters": "A value “on a cluster” is the slab's in HSE06-D3(BJ), plus the named method's less HSE06-D3(BJ)'s on H18Ge9Si2, which is cut from each structure around the reacting atoms, with H on its 12 cut bonds. A gas is its own cluster. Those runs are our DFT code's, all-electron and scalar-relativistic, with the functionals in x2c-TZVPPall with added diffuse functions, and with no counterpoise correction. Whatever the cluster leaves out, such as most of a molecule's binding by dispersion, stays the hybrid's. As a test of the cut, the change from r²SCAN+rVV10 to HSE06-D3(BJ) in the barrier differs by 0.04 eV between cluster and slab, or 12% of that value.", "zero_point_terms": "They are harmonic, from the vibrations of 14 atoms at and around the reacting bonds, with all the others held. Each is for r²SCAN+rVV10's own states, and needn't suit a method whose value is between others.", "warnings": "The optimiser's points go through the program's interface for dynamics, which can warn of a trajectory's energy whenever the search jumps to an unrelated structure. A real change of electronic state at a given structure shows against its single point, and is then listed as a doubt."}, "known_errors": ["This sort of step missed our check against measurements. Against 3 measured activation energies of hydrides' and HCl's sticking on Si(001) and Ge(001), with zero-point terms added and the lowest of our mechanisms for each, r²SCAN+rVV10 was off by 0.33 eV on average (98% of their mean size), and too low in each. On the same structures the error was 0.26 eV (77%) in HSE06-D3(BJ), 0.21 eV (62%) in rev-vdW-DF2, 0.19 eV (57%) in RPBE. An apparent activation energy of sticking is only a rough measure of the saddle's energy from the gas.", "In 94 random steps of this kind, a second search with two to four times the tries found a path more than 0.1 eV lower, or one with no barrier, in 6, where barriers averaged 1.0 eV. Six slower ones hadn't ended, and neither search can find a mechanism that wasn't among its routes.", "On our structures, mostly of non-metals, VASP's single points repeated 133 of r²SCAN+rVV10's barriers to 0.008 eV on average (1% of their mean size), and 159 reaction energies to 0.012 eV (1%). A finer k-mesh moved such values by under 0.01 eV on average (under 1%), and by 0.17 eV at most.", "Energies are electronic ones, extrapolated to no smearing, with no zero-point, thermal or entropy terms and no spin–orbit coupling. They hold for this slab and coverage, and the slab's size wasn't varied for this case."], "reacting_bonds": {"site_and_mechanism": "SiH₃ goes to a surface Ge atom and SiH₃ to the other", "bonds_to_form": ["Si159–Ge11", "Si160–Ge12"], "bonds_to_break": ["Si159–Si160"]}, "outcome": "One saddle was found on the path.", "values": [{"quantity": "barrier", "definition": "The energy of the saddle less that of the adsorbed complex. The path itself starts 0.11 eV above the latter, and no barrier between those two was calculated.", "eV": {"r²SCAN+rVV10": 0.34, "HSE06-D3(BJ)": 0.29, "rev-vdW-DF2": 0.38, "RPBE": 0.62, "ωB97M-V on a cluster": 0.34}, "agreement": "The slab's 3 methods with dispersion span 0.09 eV, or 26% of r²SCAN+rVV10's value.", "zero_point_term_to_add_eV": {"r²SCAN+rVV10": 0.02}}, {"quantity": "saddle's energy from the gas", "definition": "The energy of the saddle less that of the reactants apart. It's negative where the saddle lies below the gas's level.", "eV": {"r²SCAN+rVV10": -0.09, "HSE06-D3(BJ)": -0.3, "rev-vdW-DF2": -0.02, "RPBE": 0.81, "ωB97M-V on a cluster": -0.2}, "agreement": "The slab's 3 methods with dispersion agree on the sign, and span 0.28 eV. RPBE, without dispersion, has the opposite sign to r²SCAN+rVV10.", "zero_point_term_to_add_eV": {"r²SCAN+rVV10": 0.03}}, {"quantity": "reverse barrier", "definition": "The energy of the saddle less that of the path's end.", "eV": {"r²SCAN+rVV10": 2.02, "HSE06-D3(BJ)": 1.99, "rev-vdW-DF2": 1.72, "RPBE": 2.0, "ωB97M-V on a cluster": 2.08}, "agreement": "The slab's 3 methods with dispersion span 0.30 eV, or 15% of r²SCAN+rVV10's value.", "zero_point_term_to_add_eV": {"r²SCAN+rVV10": 0.0}}, {"quantity": "largest rise", "definition": "Each method's own largest rise from one state to a later one, between the reactants and the products, among the states that it calculated. In r²SCAN+rVV10 it's from the adsorbed complex to the saddle.", "eV": {"r²SCAN+rVV10": 0.34, "HSE06-D3(BJ)": 0.29, "rev-vdW-DF2": 0.38, "RPBE": 0.81, "ωB97M-V on a cluster": 0.34}, "agreement": "The slab's 3 methods with dispersion span 0.09 eV, or 26% of r²SCAN+rVV10's value.", "zero_point_term_to_add_eV": {"r²SCAN+rVV10": 0.02}}, {"quantity": "adsorption energy", "definition": "The energy of the adsorbed complex less that of the reactants apart. It's negative where the gas binds, before it reacts. Only places near the reacting sites were searched.", "eV": {"r²SCAN+rVV10": -0.43, "HSE06-D3(BJ)": -0.58, "rev-vdW-DF2": -0.39, "RPBE": 0.19, "ωB97M-V on a cluster": -0.53}, "agreement": "The slab's 3 methods with dispersion agree on the sign, and span 0.19 eV, or 44% of r²SCAN+rVV10's value. RPBE, without dispersion, has the opposite sign to r²SCAN+rVV10.", "zero_point_term_to_add_eV": {"r²SCAN+rVV10": 0.02}}, {"quantity": "reaction energy", "definition": "The energy of the path's end less that of the reactants apart. It's negative where the step releases energy. The product is the minimum in which this path ends, and may not be the lowest.", "eV": {"r²SCAN+rVV10": -2.11, "HSE06-D3(BJ)": -2.29, "rev-vdW-DF2": -1.74, "RPBE": -1.19, "ωB97M-V on a cluster": -2.27}, "agreement": "The slab's 3 methods with dispersion agree on the sign, and span 0.55 eV, or 26% of r²SCAN+rVV10's value. RPBE, without dispersion, has the same sign as r²SCAN+rVV10.", "zero_point_term_to_add_eV": {"r²SCAN+rVV10": 0.03}}], "rate_constants": {"about": "log₁₀ of rates in s⁻¹ over one saddle at one site, by harmonic transition-state theory. Each takes its method's energies, and r²SCAN+rVV10's quantum vibrations of the atoms that the zero-point terms cover, with those under 50 cm⁻¹ raised to that. The spread is that of the methods with dispersion. It isn't the whole error, since tunnelling, other paths, anharmonic motion and the other atoms' entropy are left out. None is given where a barrier is too low for the theory, or from a molecule that the method binds by under 3kT. They haven't been checked against measurements, and aren't rates of growth or etching.", "tables": [{"of": "From the gas over the saddle. It's for a free site and an ideal gas at 1 Torr, and holds while adsorbed molecules mostly desorb again. None is given where they would mostly fill the site.", "rates": [{"celsius": 300, "log10_per_second": {"r²SCAN+rVV10": 1.6, "HSE06-D3(BJ)": 3.4, "rev-vdW-DF2": 0.9, "RPBE": -6.3, "ωB97M-V on a cluster": 2.5}, "spread_in_decades": 2.5}, {"celsius": 400, "log10_per_second": {"r²SCAN+rVV10": 1.6, "HSE06-D3(BJ)": 3.1, "rev-vdW-DF2": 1.0, "RPBE": -5.2, "ωB97M-V on a cluster": 2.4}, "spread_in_decades": 2.1}, {"celsius": 500, "log10_per_second": {"r²SCAN+rVV10": 1.6, "HSE06-D3(BJ)": 3.0, "rev-vdW-DF2": 1.1, "RPBE": -4.3, "ωB97M-V on a cluster": 2.3}, "spread_in_decades": 1.9}]}, {"of": "From the adsorbed complex over the saddle. The molecule can desorb instead, so this doesn't rank gases by how readily they react.", "rates": [{"celsius": 300, "log10_per_second": {"r²SCAN+rVV10": 8.7, "HSE06-D3(BJ)": 9.1, "rev-vdW-DF2": 8.3, "RPBE": null, "ωB97M-V on a cluster": 8.7}, "spread_in_decades": 0.8}, {"celsius": 400, "log10_per_second": {"r²SCAN+rVV10": 9.1, "HSE06-D3(BJ)": 9.5, "rev-vdW-DF2": 8.8, "RPBE": null, "ωB97M-V on a cluster": 9.1}, "spread_in_decades": 0.7}, {"celsius": 500, "log10_per_second": {"r²SCAN+rVV10": 9.5, "HSE06-D3(BJ)": 9.8, "rev-vdW-DF2": 9.2, "RPBE": null, "ωB97M-V on a cluster": 9.5}, "spread_in_decades": 0.6}]}, {"of": "Backwards from the path's end over the saddle.", "rates": [{"celsius": 300, "log10_per_second": {"r²SCAN+rVV10": -6.0, "HSE06-D3(BJ)": -5.8, "rev-vdW-DF2": -3.4, "RPBE": -5.8, "ωB97M-V on a cluster": -6.5}, "spread_in_decades": 3.1}, {"celsius": 400, "log10_per_second": {"r²SCAN+rVV10": -3.3, "HSE06-D3(BJ)": -3.2, "rev-vdW-DF2": -1.1, "RPBE": -3.2, "ωB97M-V on a cluster": -3.8}, "spread_in_decades": 2.7}, {"celsius": 500, "log10_per_second": {"r²SCAN+rVV10": -1.4, "HSE06-D3(BJ)": -1.2, "rev-vdW-DF2": 0.5, "RPBE": -1.3, "ωB97M-V on a cluster": -1.8}, "spread_in_decades": 2.3}]}]}, "notes": ["Where two minima follow each other on the path, the saddle between them wasn't located. They can differ in conformation or in bonding.", "HSE06-D3(BJ)'s values, and those on a cluster that build on them, are less sure, since the program warned of the adsorbed complex (dispersion reference change)."], "states": {"about": "All of these are r²SCAN+rVV10's, unless a key names another method. An atom's number is its place in the cell, and a bonded neighbour is any atom within about 1.3 times the sum of the covalent radii, which at a saddle can be a mere contact. Energies count from the surface before the step, with any arriving gas far away. An imaginary wavenumber is from DFT's curvature along a direction that the optimiser's model gave, so its size is a lower limit. Stiff vibrations are the harmonic ones above 1300 cm⁻¹, of the atoms around the reacting bonds alone. Bader's charges are left out where their basins were doubtful, and on a slab with covalent bonds between like atoms, where their signs can mislead. Löwdin's are on another scale, and are too positive by the electrons that their orbitals miss, as their mean shows. A slab's gap and edges are those of the whole thin slab at its k-points, surface states and underside included, so they aren't the material's own. Those points omit Γ, so they can overstate even the slab's gap, and serve only to compare states. Where a molecule has no bound empty level, its LUMO is a state of its box. The dipole is the whole cell's, and is positive where its positive end is on top.", "in_order": [{"state": "the surface before the step", "is": "a minimum", "bonded_neighbours_Å": {"Ge11": "Ge23 2.43, Ge27 2.44, Ge12 2.50", "Ge12": "Ge11 2.50, Ge28 2.52, Ge24 2.52"}, "loewdin_charges_e": {"Ge11": 0.21, "Ge12": -0.1, "mean of all atoms": 0.03}, "gap_eV": {"r²SCAN+rVV10": 1.12, "HSE06-D3(BJ)": 1.5}, "band_edges_from_the_vacuum_eV": {"r²SCAN+rVV10": {"highest_filled": -5.08, "lowest_empty": -3.97}, "HSE06-D3(BJ)": {"highest_filled": -5.24, "lowest_empty": -3.74}}, "dipole_e_Å": 0.15}, {"state": "the arriving gas", "is": "a molecule of Si₂H₆", "lengths_Å": {"Si159–Si160": 2.34}, "stiff_vibrations_per_cm": [2209, 2214, 2215, 2216, 2224, 2225], "bonded_neighbours_Å": {"Si159": "H164 1.48, H165 1.48, H166 1.48, Si160 2.34", "Si160": "H163 1.48, H162 1.48, H161 1.48, Si159 2.34"}, "loewdin_charges_e": {"Si159": 0.4, "Si160": 0.4, "mean of all atoms": 0.05}, "homo_lumo_gap_eV": {"r²SCAN+rVV10": 7.19, "HSE06-D3(BJ)": 7.45}}, {"state": "the adsorbed complex", "is": "a minimum off the path, the lowest that was found with the gas whole, which may lie at another site", "energy_eV": -0.43, "lengths_Å": {"Si159–Si160": 2.34, "H161–Ge11": 2.0, "Si160–Ge11": 3.26}, "stiff_vibrations_per_cm": [1902, 2210, 2217, 2226, 2232, 2244], "bonded_neighbours_Å": {"Ge11": "Ge27 2.45, Ge23 2.45, Ge12 2.55", "Si159": "H164 1.48, H165 1.48, H166 1.48, Si160 2.34", "Si160": "H162 1.48, H163 1.48, H161 1.53, Si159 2.34", "H161": "Si160 1.53"}, "loewdin_charges_e": {"Ge11": 0.2, "Si159": 0.41, "Si160": 0.45, "H161": -0.08, "mean of all atoms": 0.03}, "gap_eV": {"r²SCAN+rVV10": 1.43, "HSE06-D3(BJ)": 1.83}, "dipole_e_Å": 0.43}, {"state": "the path's start", "is": "a minimum", "energy_eV": -0.31, "lengths_Å": {"Si159–Ge11": 3.87, "Si160–Ge12": 4.17, "Si159–Si160": 2.34}}, {"state": "the saddle", "is": "a saddle", "energy_eV": -0.09, "lengths_Å": {"Si159–Ge11": 2.83, "Si160–Ge12": 3.43, "Si159–Si160": 2.48}, "angles_deg": {"Si160–Si159–Ge11": 62, "Si159–Si160–Ge12": 114}, "imaginary_wavenumber_per_cm": 108, "stiff_vibrations_per_cm": [2134, 2201, 2223, 2233, 2238, 2261], "bonded_neighbours_Å": {"Ge11": "Ge27 2.47, Ge23 2.47, Ge12 2.62, Si160 2.75, Si159 2.83", "Ge12": "Ge28 2.52, Ge24 2.52, Ge11 2.62", "Si159": "H166 1.48, H164 1.48, H165 1.48, Si160 2.48, Ge11 2.83", "Si160": "H161 1.48, H163 1.48, H162 1.50, Si159 2.48, Ge11 2.75"}, "loewdin_charges_e": {"Ge11": 0.1, "Ge12": -0.11, "Si159": 0.45, "Si160": 0.45, "mean of all atoms": 0.03}, "gap_eV": {"r²SCAN+rVV10": 1.39, "HSE06-D3(BJ)": 1.79}, "dipole_e_Å": 0.36}, {"state": "intermediate 1", "is": "a minimum", "energy_eV": -0.33, "lengths_Å": {"Si159–Ge11": 2.41, "Si160–Ge12": 3.05, "Si159–Si160": 3.13}, "other_bonds_since_the_reactants": "Ge11–Si160 formed"}, {"state": "the path's end", "is": "a minimum", "energy_eV": -2.11, "lengths_Å": {"Si159–Ge11": 2.37, "Si160–Ge12": 2.39, "Si159–Si160": 4.35}, "stiff_vibrations_per_cm": [2200, 2201, 2210, 2211, 2215, 2217], "bonded_neighbours_Å": {"Ge11": "Si159 2.37, Ge23 2.46, Ge27 2.46, Ge12 2.51", "Ge12": "Si160 2.39, Ge28 2.45, Ge24 2.45, Ge11 2.51", "Si159": "H165 1.48, H164 1.49, H166 1.49, Ge11 2.37", "Si160": "H162 1.49, H163 1.49, H161 1.49, Ge12 2.39"}, "loewdin_charges_e": {"Ge11": -0.02, "Ge12": -0.03, "Si159": 0.43, "Si160": 0.43, "mean of all atoms": 0.03}, "gap_eV": {"r²SCAN+rVV10": 1.77, "HSE06-D3(BJ)": 2.16}, "dipole_e_Å": 0.21}]}, "structures": {"about": "Positions in Å of the reacting groups and the atoms that hold them, with the vacuum along +z. The slab is periodic in its plane, so two bonded atoms may be printed a cell apart. The minima and saddles are r²SCAN+rVV10's.", "the path's start": "Ge11 9.11 8.00 14.95; Ge12 11.50 8.00 15.74; Ge23 8.11 5.97 14.06; Ge24 11.89 6.10 14.12; Ge27 8.11 10.04 14.06; Ge28 11.89 9.90 14.12; Si159 6.49 7.98 17.80; Si160 8.63 7.97 18.76; H161 9.39 9.19 18.37; H162 8.47 7.96 20.23; H163 9.39 6.77 18.34; H164 5.75 6.76 18.22; H165 5.75 9.19 18.26; H166 6.53 8.00 16.31", "the saddle": "Ge11 8.98 8.00 15.14; Ge12 11.53 8.00 15.75; Ge23 8.13 5.96 14.04; Ge24 11.88 6.11 14.12; Ge27 8.13 10.04 14.04; Ge28 11.88 9.89 14.12; Si159 6.64 7.99 16.72; Si160 8.83 7.98 17.88; H161 9.61 9.24 17.96; H162 7.89 7.97 19.04; H163 9.62 6.73 17.94; H164 6.17 6.75 17.39; H165 6.17 9.22 17.42; H166 6.12 8.01 15.34", "the path's end": "Ge11 8.76 8.00 15.36; Ge12 11.27 8.00 15.35; Ge23 8.12 6.01 14.07; Ge24 11.88 6.01 14.06; Ge27 8.12 9.99 14.07; Ge28 11.88 10.00 14.06; Si159 7.90 8.00 17.57; Si160 12.25 8.01 17.53; H161 13.17 9.17 17.64; H162 11.22 8.11 18.59; H163 13.03 6.76 17.73; H164 8.38 6.80 18.31; H165 8.35 9.22 18.30; H166 6.42 7.98 17.53"}, "run_times": ["relaxations with the learned potential PET-MAD and D3(BJ) (158 atoms): 27 s on 8 vCPUs (Intel Xeon).", "search for the step's paths with the learned potential PET-MAD and D3(BJ) (166 atoms): 6,556 s on 16 vCPUs (AMD EPYC).", "r²SCAN+rVV10 relaxation in our DFT code, with the learned potential PET-MAD choosing the steps, 4 runs (158 to 166 atoms): 108 to 374 s each on 16 vCPUs (AMD EPYC, Intel Xeon).", "r²SCAN+rVV10 single point in our DFT code, with a search for lower electronic states, 8 runs (158 to 166 atoms): 316 to 419 s each on 16 vCPUs (AMD EPYC, Intel Xeon).", "r²SCAN+rVV10 relaxation of a molecule in our DFT code, with the learned potential PET-MAD choosing the steps (8 atoms): 16 s on 8 vCPUs (AMD EPYC).", "r²SCAN+rVV10 single point of a molecule in our DFT code, with a search for lower electronic states (8 atoms): 25 s on 8 vCPUs (AMD EPYC).", "r²SCAN+rVV10 search for saddles and their ends in our DFT code, with the learned potential PET-MAD choosing the steps (166 atoms): 3,346 s on 16 vCPUs (AMD EPYC).", "rev-vdW-DF2 single point of a molecule in our DFT code, with a search for lower electronic states (8 atoms): 11 s on 8 vCPUs (AMD EPYC).", "RPBE single point of a molecule in our DFT code, with a search for lower electronic states (8 atoms): 6 s on 8 vCPUs (AMD EPYC).", "HSE06-D3(BJ) single point of a molecule in our DFT code, with a search for lower electronic states (8 atoms): 13 s on 8 vCPUs (AMD EPYC).", "rev-vdW-DF2 single point in our DFT code, with a search for lower electronic states (158 atoms): 143 s on 16 vCPUs (AMD EPYC).", "RPBE single point in our DFT code, with a search for lower electronic states (158 atoms): 138 s on 16 vCPUs (AMD EPYC).", "HSE06-D3(BJ) single point in our DFT code, with a search for lower electronic states (158 atoms): 40 s on one H200.", "rev-vdW-DF2 single points on 3 structures in our DFT code, with a search for lower electronic states (166 atoms): 795 s on 16 vCPUs (AMD EPYC).", "RPBE single points on 3 structures in our DFT code, with a search for lower electronic states (166 atoms): 788 s on 16 vCPUs (AMD EPYC).", "HSE06-D3(BJ) single points on 3 structures in our DFT code, with a search for lower electronic states (166 atoms): 120 s on one H200.", "r²SCAN+rVV10 force constants by finite differences in our DFT code, 4 runs (158 to 166 atoms): 803 to 4,004 s each on 16 vCPUs (AMD EPYC).", "r²SCAN+rVV10 force constants by finite differences in our DFT code (8 atoms): 80 s on 8 vCPUs (AMD EPYC).", "single points of a molecule or a capped cluster in HSE06-D3(BJ), ωB97M-V, r²SCAN+rVV10, in a triple-zeta basis, in our DFT code, 2 runs (8 to 21 atoms): 5 to 26 s each on 8 vCPUs (AMD EPYC).", "single points of a molecule or a capped cluster in HSE06-D3(BJ), ωB97M-V, r²SCAN+rVV10, in a triple-zeta basis, in our DFT code, 3 runs (29 atoms): 49 to 56 s each on 16 vCPUs (AMD EPYC)."]}